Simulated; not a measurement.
{"formula": "FeS2", "space_group": "Pa-3", "property": "cell", "units": {"volume": "Å³ per atom", "a": "Å"}, "notes": ["The measured volume is a single paper's, mostly at room temperature, and other papers' can differ from it by 1 or 2%.", "A calculated cell leaves out zero-point and thermal expansion, unless its method names them.", "The starting structure is a measured one from the Crystallography Open Database, with 12 atoms in the primitive cell.", "The ground states with a U are in PBE+U (U = 3.5 eV on Fe).", "Each ground state has the lowest of a few collinear magnetic orders, which needn't be the real crystal's.", "A method without structure_from relaxed the crystal itself. Its time sums all of its runs on this crystal, with any search of magnetic orders. A method with structure_from starts from that ground state, whose runs its time leaves out, and so does one with relaxed_again_from, which then relaxes the crystal by its own method. Runs on elements and free atoms, which many crystals share, are mostly left out too. Machines differ, so like runs' times can differ severalfold. K-points are counted before symmetry."], "calculated": {"learned potentials": [{"method": "MACE-MPA-0 (a learned potential that was trained on PBE), at its own relaxed structure and not DFT's", "program": "UPET 0.3.1; MACE 0.3.16; ASE 3.30", "calculation": "a look by learned potentials", "values": {"volume": 13.25}, "vCPU_hours": 0.52, "longest_run": "The learned potentials MACE-MPA-0, PET-MAD, PET-OMat and PET-OMATPES, relaxation in each (32 atoms): 1.9 min on 4 vCPUs (AMD EPYC)", "time_is_shared_with": ["PET-OMATPES", "PET-OMat"]}, {"method": "PET-OMat (a learned potential that was trained on PBE), at its own relaxed structure and not DFT's", "program": "UPET 0.3.1; MACE 0.3.16; ASE 3.30", "calculation": "a look by learned potentials", "values": {"volume": 13.03}, "vCPU_hours": 0.52, "longest_run": "The learned potentials MACE-MPA-0, PET-MAD, PET-OMat and PET-OMATPES, relaxation in each (32 atoms): 1.9 min on 4 vCPUs (AMD EPYC)", "time_is_shared_with": ["PET-OMATPES", "MACE-MPA-0"]}, {"method": "PET-OMATPES (a learned potential that was trained on r²SCAN), at its own relaxed structure and not DFT's", "program": "UPET 0.3.1; MACE 0.3.16; ASE 3.30", "calculation": "a look by learned potentials", "values": {"volume": 13.14}, "vCPU_hours": 0.52, "longest_run": "The learned potentials MACE-MPA-0, PET-MAD, PET-OMat and PET-OMATPES, relaxation in each (32 atoms): 1.9 min on 4 vCPUs (AMD EPYC)", "time_is_shared_with": ["PET-OMat", "MACE-MPA-0"]}], "the local density approximation": [{"method": "LDA", "program": "our DFT code", "values": {"volume": 12.3, "a": 5.284}, "magnetic_order": "none", "vCPU_hours": 0.76, "longest_run": "Our DFT code, LDA single point (24 atoms, 128 k-points, spin-polarised, light settings): 43 s on 16 vCPUs (Intel Xeon)"}], "GGAs": [{"method": "AM05", "program": "VASP 6.6.1", "values": {"volume": 12.5, "a": 5.314}, "magnetic_order": "none"}, {"method": "BLYP", "program": "our DFT code", "values": {"volume": 14.16, "a": 5.539}, "magnetic_order": "none", "vCPU_hours": 1.3, "longest_run": "Our DFT code, BLYP single point (12 atoms, 256 k-points, spin-polarised, light settings): 2.9 min on 4 vCPUs (Intel Xeon)"}, {"method": "PBE", "program": "VASP 6.6.1", "values": {"volume": 13.15, "a": 5.404}, "magnetic_order": "none"}, {"method": "PBE", "program": "our DFT code", "values": {"volume": 13.15, "a": 5.403}, "magnetic_order": "none", "vCPU_hours": 0.99, "longest_run": "Our DFT code, PBE single point (24 atoms, 128 k-points, spin-polarised, light settings): 59 s on 16 vCPUs (Intel Xeon)"}, {"method": "PBEsol", "program": "our DFT code", "values": {"volume": 12.57, "a": 5.323}, "magnetic_order": "none", "vCPU_hours": 1.6, "longest_run": "Our DFT code, PBEsol single point (24 atoms, 128 k-points, spin-polarised, light settings): 3.1 min on 16 vCPUs (Intel Xeon)"}, {"method": "PBEsol", "program": "VASP 6.6.1", "values": {"volume": 12.59, "a": 5.327}, "magnetic_order": "none"}, {"method": "revPBE", "program": "our DFT code", "values": {"volume": 13.37, "a": 5.434}, "magnetic_order": "none", "vCPU_hours": 1.1, "longest_run": "Our DFT code, revPBE single point (12 atoms, 256 k-points, spin-polarised, light settings): 2.8 min on 4 vCPUs (Intel Xeon)"}, {"method": "RPBE", "program": "our DFT code", "values": {"volume": 13.46, "a": 5.447}, "magnetic_order": "none", "vCPU_hours": 1.2, "longest_run": "Our DFT code, RPBE single point (12 atoms, 256 k-points, spin-polarised, light settings): 2.9 min on 4 vCPUs (Intel Xeon)"}, {"method": "PBEsol, at 300 K with vibrations, on the crystal relaxed again in that", "program": "Our DFT code; the learned potential PET-OMAD; the learned potential PET-MAD; the learned potential PET-OMat", "relaxed_again_from": "r²SCAN", "calculation": "quasi-harmonic phonons", "notes": ["Learned potentials only chose its wavevectors and screened its stability."], "values": {"volume": 12.7}, "details": {"volume": "and 12.57 without them"}, "vCPU_hours": 1.5, "longest_run": "Our DFT code, PBEsol single point (24 atoms, 100 k-points): 46 s on 16 vCPUs (Intel Xeon)"}], "GGAs with dispersion forces": [{"method": "BEEF-vdW", "program": "VASP 6.6.1", "values": {"volume": 13.41, "a": 5.439}, "magnetic_order": "none"}, {"method": "optB86b-vdW", "program": "VASP 6.6.1", "values": {"volume": 13.01, "a": 5.384}, "magnetic_order": "none"}, {"method": "optB88-vdW", "program": "VASP 6.6.1", "values": {"volume": 13.35, "a": 5.432}, "magnetic_order": "none"}, {"method": "PBE+D3", "program": "our DFT code", "values": {"volume": 12.74, "a": 5.347}, "magnetic_order": "none", "vCPU_hours": 1.1, "longest_run": "Our DFT code, PBE+D3 single point (24 atoms, 128 k-points, spin-polarised, light settings): 1.9 min on 16 vCPUs (Intel Xeon)"}, {"method": "rev-vdW-DF2", "program": "VASP 6.6.1", "values": {"volume": 13.03, "a": 5.387}, "magnetic_order": "none"}, {"method": "revPBE+D3", "program": "our DFT code", "values": {"volume": 12.56, "a": 5.321}, "magnetic_order": "none", "vCPU_hours": 1.5, "longest_run": "Our DFT code, revPBE+D3 single point (24 atoms, 128 k-points, spin-polarised, light settings): 2.5 min on 16 vCPUs (Intel Xeon)"}, {"method": "rVV10", "program": "VASP 6.6.1", "values": {"volume": 13.68, "a": 5.476}, "magnetic_order": "none"}, {"method": "vdW-DF-cx", "program": "VASP 6.6.1", "values": {"volume": 12.79, "a": 5.354}, "magnetic_order": "none"}, {"method": "vdW-DF2", "program": "VASP 6.6.1", "values": {"volume": 14.79, "a": 5.62}, "magnetic_order": "none"}, {"method": "vdW-DF3-opt2", "program": "VASP 6.6.1", "values": {"volume": 12.97, "a": 5.38}, "magnetic_order": "none"}], "meta-GGAs": [{"method": "LAK", "program": "VASP 6.6.1", "values": {"volume": 17.85, "a": 5.983}, "magnetic_order": "antiferromagnetic"}, {"method": "MS2", "program": "VASP 6.6.1", "values": {"volume": 13.33, "a": 5.429}, "magnetic_order": "none"}, {"method": "OFR2", "program": "VASP 6.6.1", "values": {"volume": 12.98, "a": 5.38}, "magnetic_order": "none"}, {"method": "revTPSS", "program": "VASP 6.6.1", "values": {"volume": 12.93, "a": 5.374}, "magnetic_order": "none"}, {"method": "r²SCAN", "program": "our DFT code", "values": {"volume": 13.14, "a": 5.403}, "magnetic_order": "none", "vCPU_hours": 2.1, "longest_run": "Our DFT code, r²SCAN relaxation (24 atoms, 5×5×5 k-mesh, spin-polarised, 8 steps): 2.0 min on 16 vCPUs (Intel Xeon)"}, {"method": "r²SCAN", "program": "VASP 6.6.1", "values": {"volume": 13.15, "a": 5.403}, "magnetic_order": "none"}, {"method": "r²SCAN", "program": "ABINIT 10.8.3", "values": {"volume": 13.15, "a": 5.403}, "magnetic_order": "none"}, {"method": "r²SCAN+D3", "program": "our DFT code", "values": {"volume": 12.94, "a": 5.375}, "magnetic_order": "none", "vCPU_hours": 2.5, "longest_run": "Our DFT code, r²SCAN+D3 single point (24 atoms, 5×5×5 k-mesh, spin-polarised, light settings): 6.8 min on 16 vCPUs (Intel Xeon)"}, {"method": "r²SCAN+D4", "program": "our DFT code", "values": {"volume": 13.0, "a": 5.383}, "magnetic_order": "none", "vCPU_hours": 3.4, "longest_run": "Our DFT code, r²SCAN+D4 single point (24 atoms, 5×5×5 k-mesh, spin-polarised, light settings): 3.8 min on 16 vCPUs (Intel Xeon)"}, {"method": "r²SCAN+rVV10", "program": "our DFT code", "values": {"volume": 13.02, "a": 5.386}, "magnetic_order": "none", "vCPU_hours": 2.6, "longest_run": "Our DFT code, r²SCAN+rVV10 relaxation (24 atoms, 5×5×5 k-mesh, spin-polarised, 8 steps): 2.4 min on 16 vCPUs (Intel Xeon)"}, {"method": "r²SCAN-L", "program": "VASP 6.6.1", "values": {"volume": 13.34, "a": 5.43}, "magnetic_order": "none"}, {"method": "r²SCAN, at 300 K with vibrations", "program": "Our DFT code; the learned potential PET-OMAD; the learned potential PET-MAD; the learned potential PET-OMat", "structure_from": "r²SCAN", "calculation": "quasi-harmonic phonons", "notes": ["Learned potentials only chose its wavevectors and screened its stability."], "values": {"volume": 13.28}, "details": {"volume": "and 13.14 without them"}, "vCPU_hours": 4.5, "longest_run": "Our DFT code, r²SCAN single point (24 atoms, 160 k-points): 2.1 min on 16 vCPUs (Intel Xeon)"}], "functionals with a Hubbard U": [{"method": "PBE+U", "program": "our DFT code", "values": {"volume": 17.85}, "magnetic_order": "antiferromagnetic", "vCPU_hours": 5.7, "longest_run": "Our DFT code, PBE+U relaxation (12 atoms, 250 k-points, spin-polarised, 8 steps): 4.3 min on 16 vCPUs (Intel Xeon)"}], "hybrid functionals": [{"method": "B3LYP", "program": "our DFT code", "values": {"volume": 14.21, "a": 5.546}, "magnetic_order": "none", "vCPU_hours": 3.5, "longest_run": "Our DFT code, r²SCAN relaxation (24 atoms, 5×5×5 k-mesh, spin-polarised, 8 steps): 2.0 min on 16 vCPUs (Intel Xeon)"}, {"method": "HSE06", "program": "our DFT code", "values": {"volume": 13.28, "a": 5.422}, "magnetic_order": "none", "vCPU_hours": 4.4, "longest_run": "Our DFT code, HSE06 single point (12 atoms, 54 k-points, spin-polarised): 2.8 min on 16 vCPUs (Intel Xeon)"}, {"method": "HSE06+D3", "program": "our DFT code", "values": {"volume": 12.76, "a": 5.349}, "magnetic_order": "none", "vCPU_hours": 4.5, "longest_run": "Our DFT code, HSE06+D3 single point (12 atoms, 54 k-points, spin-polarised): 2.4 min on 16 vCPUs (Intel Xeon)"}, {"method": "HSEsol", "program": "our DFT code", "values": {"volume": 12.78, "a": 5.353}, "magnetic_order": "none", "vCPU_hours": 3.4, "longest_run": "Our DFT code, r²SCAN relaxation (24 atoms, 5×5×5 k-mesh, spin-polarised, 8 steps): 2.0 min on 16 vCPUs (Intel Xeon)"}, {"method": "PBE0", "program": "our DFT code", "values": {"volume": 13.3, "a": 5.424}, "magnetic_order": "none", "vCPU_hours": 3.6, "longest_run": "Our DFT code, PBE0 relaxation (12 atoms, 54 k-points, 5 steps): 2.4 min on 16 vCPUs (Intel Xeon)"}, {"method": "r²SCAN0", "program": "our DFT code", "values": {"volume": 13.59, "a": 5.463}, "magnetic_order": "none", "vCPU_hours": 8.8, "longest_run": "Our DFT code, r²SCAN0 relaxation (12 atoms, 54 k-points, spin-polarised, 6 steps): 10 min on 16 vCPUs (Intel Xeon)"}, {"method": "r²SCANh", "program": "our DFT code", "values": {"volume": 13.23, "a": 5.415}, "magnetic_order": "none", "vCPU_hours": 6.7, "longest_run": "Our DFT code, r²SCANh relaxation (12 atoms, 54 k-points, spin-polarised, 6 steps): 6.8 min on 16 vCPUs (Intel Xeon)"}]}, "without_a_value": [{"methods": ["SCAN in VASP"], "why": "Our set-up doesn't run it."}, {"methods": ["AFQMC on the volume, on r²SCAN in our DFT code"], "why": "Our set-up doesn't run it: The RPA that corrects AFQMC could outlast the 20 hours that a run is given here. That limit goes by the cell's volume and electrons, the number of its symmetry operations, and an estimate of its k-mesh, which changes in steps, so that a slightly larger cell can be within it. It is reached sooner with the d shell of Fe."}]}